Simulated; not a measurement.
{"formula": "CaTi2F10", "space_group": "C2", "property": "band gap", "method": {"name": "HSE06, without phonons or spin–orbit coupling, but for the values that name the coupling", "program": "dft", "known_error": "We have no test on such crystals, and in our tests on other compounds of early transition metals HSE06 was usually wider than the measured gap, mostly an edge of absorption, by 0.4 to 1.0 eV."}, "notes": ["Coordinates of k are in the reciprocal axes of the conventional cell."], "values": {"band_gap_eV": 6.54, "gap_type": "indirect, but nearly direct", "valence_top_at": "Γ", "conduction_bottom_at": "zone-boundary point k = (0.5, 0.5, 0)", "least_direct_gap_eV": 6.57, "least_direct_gap_at": "Γ", "band_gap_with_spin_orbit_eV": 6.54}, "structure": {"cell": {"a": 9.067, "b": 6.547, "c": 7.738, "beta": 117.09}, "sites": [["Ca", "2a", 0, 0, 0], ["Ti", "4c", 0.0096, 0.4609, 0.258], ["F", "2a", 0, 0.3993, 0], ["F", "2b", 0, 0.5029, 0.5], ["F", "4c", 0.0189, 0.7309, 0.1954], ["F", "4c", 0.0181, 0.181, 0.7515], ["F", "4c", 0.2275, 0.44, 0.3844], ["F", "4c", 0.2238, 0.4902, 0.862]], "relaxed_in": "r²SCAN", "starting_structure": "a calculated one from the Materials Project"}, "ground_state": {"method": "r²SCAN", "program": "dft", "energy_above_hull_meV_per_atom": 38, "band_gap_eV": 4.89, "magnetic_order": "none"}, "notes_on_the_results": {"notes": ["Spin–orbit coupling doesn't change the gap in r²SCAN on this structure, and so is taken not to change HSE06's.", "The remaining notes are on the crystal's structure and ground state.", "The crystal lies 38 meV per atom above another structure of this formula, one from our own calculations in space group Pban."]}, "run_times": {"this_property": ["HSE06 single point with band energies (13 atoms, 36 k-points, bands at 4 k-points): 29 s on 16 vCPUs (AMD EPYC).", "r²SCAN+SOC single point with band energies (13 atoms, 48 k-points, with a search for the band edges over many further k-points): 31 s on 16 vCPUs (AMD EPYC).", "Together these used 16 vCPU-minutes.", "Of these, the runs added for a study of the band edges with spin–orbit coupling (methods run: r²SCAN+SOC) used 8.3 vCPU-minutes.", "A calculation may also rest on runs that weren't added for it."]}}